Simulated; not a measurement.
{"formula": "LuAlO3", "space_group": "Imma", "property": "band gap", "method": {"name": "HSE06, without phonons or spin–orbit coupling, but for the values that name the coupling", "program": "dft"}, "caution": "The crystal's structure or ground state is in some doubt; see the notes after the results.", "values": {"band_gap_eV": 6.29, "gap_type": "direct", "valence_top_at": "Γ", "conduction_bottom_at": "Γ", "least_direct_gap_eV": 6.29, "band_gap_with_spin_orbit_eV": 6.28}, "structure": {"cell": {"a": 5.167, "b": 7.413, "c": 5.179}, "sites": [["Lu", "4e", 0, 0.25, 0.48], ["Al", "4a", 0, 0, 0], ["O", "4e", 0, 0.25, 0.8997], ["O", "8g", 0.25, 0.0557, 0.25]], "relaxed_in": "r²SCAN", "starting_structure": "a guess, made by putting other elements into another crystal's structure, and relaxing or resizing it with learned potentials"}, "ground_state": {"method": "r²SCAN", "program": "dft", "energy_above_hull_meV_per_atom": 57, "band_gap_eV": 5.21, "magnetic_order": "none"}, "notes_on_the_results": {"notes": ["The gap with spin–orbit coupling is HSE06's, less the 0.01 eV that the coupling takes from the gap in r²SCAN on this structure.", "The remaining notes are on the crystal's structure and ground state.", "Another structure of this formula, one from the Materials Project in space group Pnma, lies 50 meV per atom below the crystal."], "on_the_method": {"known_error": "In our tests on 19 crystals other than halides to which it gave over 6 eV, HSE06 missed the measured gap, mostly an edge of absorption, by 0.65 eV on average, and was usually too narrow."}}, "run_times": {"this_property": ["HSE06 single point with band energies (10 atoms, 48 k-points, bands at 2 k-points): 10 s on 16 vCPUs (AMD EPYC).", "r²SCAN+SOC single point with band energies (10 atoms, 5×5×5 k-mesh, with a search for the band edges over many further k-points): 9 s on 16 vCPUs (AMD EPYC).", "Together these used 5.1 vCPU-minutes.", "Of these, the runs added for a study of the band edges with spin–orbit coupling (methods run: r²SCAN+SOC) used 2.4 vCPU-minutes.", "A calculation may also rest on runs that weren't added for it."]}}